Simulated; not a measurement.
{"formula": "AgC3O4N", "space_group": "Pbca", "property": "elastic stiffness", "method": {"name": "r²SCAN, from the stresses under strains of about 1% with the atoms relaxed, at 0 K", "program": "dft", "known_error": "In our tests of r²SCAN on semiconductors and insulators without moments, the bulk modulus was typically 6% from the measured one (167 crystals), and the shear modulus 4%, mostly too high (57)."}, "notes": ["The constants are the independent ones, in Voigt's notation, with x along a and y in the plane of a and b.", "The first three moduli are a polycrystal's, as Hill's means of Reuss's and Voigt's bounds, and they give the sound speeds and the Debye temperature. The hydrostatic bulk modulus is a single crystal's, in the limit of zero pressure. The minimum conductivity is Cahill's estimate of what vibrations alone would carry in the same solid fully disordered, at high temperature, and isn't the crystal's.", "An elastically stable crystal can still have unstable vibrations.", "The remaining notes are on the crystal's structure and ground state.", "r²SCAN puts Cu's and Ag's filled d levels too high, so such a compound's gap is typically 0.8 to 1.5 eV too narrow, and can close."], "caution": "Some of these results are doubtful; see the notes after them.", "structure": {"cell": {"a": 7.051, "b": 15.008, "c": 7.672}, "sites": [["Ag", "8c", 0.0802, 0.2083, 0.1002], ["C", "8c", 0.0145, 0.5956, 0.0377], ["C", "8c", 0.0707, 0.0296, 0.3304], ["C", "8c", 0.0768, 0.5628, 0.8742], ["O", "8c", 0.0155, 0.6748, 0.0843], ["O", "8c", 0.1312, 0.6089, 0.5929], ["O", "8c", 0.1366, 0.0616, 0.1959], ["O", "8c", 0.2319, 0.6928, 0.8045], ["N", "8c", 0.1504, 0.6234, 0.7502]], "relaxed_in": "r²SCAN", "starting_structure": "a measured one from the Crystallography Open Database"}, "values": {"bulk_modulus_GPa": 37.5, "shear_modulus_GPa": 13.0, "young_modulus_GPa": 34.9, "poisson_ratio": 0.34, "elastically_stable": true, "elastic_constants_GPa": {"C11": 29.9, "C12": 32.1, "C13": 30.4, "C22": 117, "C23": 40.5, "C33": 54.4, "C44": 20.6, "C55": 12.2, "C66": 11.7}, "density_g_per_cm3": 3.63, "hydrostatic_bulk_modulus_GPa": 29.8, "bulk_modulus_bounds_GPa": [29.8, 45.2], "shear_modulus_bounds_GPa": [10.5, 15.4], "universal_anisotropy_index": 2.8, "bulk_over_shear_modulus": 2.89, "young_moduli_along_x_y_z_GPa": [11.9, 79.5, 22.7], "linear_compressibilities_along_x_y_z_per_TPa": [34.8, -0.86, -0.43], "longitudinal_sound_speed_km_per_s": 3.89, "transverse_sound_speed_km_per_s": 1.89, "mean_sound_speed_km_per_s": 2.12, "debye_temperature_K": 282, "minimum_lattice_thermal_conductivity_W_per_m_K": 0.85}, "ground_state": {"method": "r²SCAN", "program": "dft", "energy_above_hull_meV_per_atom": 613, "magnetic_order": "none"}, "notes_on_the_results": {"notes": ["The crystal is so anisotropic that its polycrystal's moduli are only a rough guide."]}, "run_times": {"this_property": ["r²SCAN relaxation in a fixed cell for the elastic constants, 7 runs (72 atoms, 24 k-points): from 27 s (2 steps) to 83 s (6 steps) on 16 vCPUs, summing to 6.9 min."]}}